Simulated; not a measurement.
{"material": "amorphous B₇₂Si₂₀C₈ at 2.234 g/cm³", "nominal_atomic_percent": {"B": 72.0, "C": 8.0, "Si": 20.0}, "how_its_cells_were_made": "Learned potentials (NEPs) cooled 6 melts of about 100 atoms (starting temperature 2700 to 2900 K) at 5.9 to 6.3 K/ps, at the stated density. Of several coolings of each, the amorphous one of lowest energy was annealed by the learned potential PET-MAD. The amorphous ones were 6 from NEP89. VASP, in r²SCAN+rVV10 without spin, then relaxed each glass's atoms at 0 K. Springs hindered gas molecules from forming while it was hot. The density is an input. So fast a quench leaves far more dangling bonds than a real film has, and the composition may really crystallise or unmix.", "cell": "Number 6 of 6. One cell's values scatter about the glass's.", "atoms_in_the_cell": {"B": 72, "C": 8, "Si": 20}, "structure": {"method": "A learned potential's quench, last relaxed in r²SCAN+rVV10 by our DFT code.", "cubic_cell_side_angstrom": 10.22, "positions_angstrom": {"B": [[1.72, 7.07, 5.17], [6.75, 0.52, 1.42], [3.09, 4.98, 1.77], [3.71, 7.57, 2.87], [5.01, 8.6, 0.08], [8.84, 5.92, 9.24], [4.36, 6.22, 1.83], [7.19, 6.15, 10.05], [2.31, 0.9, 1.43], [6.57, 1.13, 3.02], [5.38, 0.05, 0.33], [9.0, 7.12, 4.96], [2.8, 5.77, 7.4], [9.63, 0.87, 3.24], [0.29, 0.39, 6.58], [0.75, 1.8, 5.75], [8.45, 7.76, 3.54], [3.42, 5.86, 3.27], [0.23, 2.38, 2.63], [2.06, 7.39, 0.47], [1.15, 3.13, 8.57], [6.62, 7.9, 2.42], [7.37, 6.93, 4.72], [1.64, 5.68, 0.87], [6.77, 7.83, 10.0], [3.3, 6.09, 0.4], [2.32, 8.17, 2.01], [8.49, 7.42, 10.21], [0.95, 1.47, 4.02], [6.03, 7.5, 7.1], [9.27, 2.3, 9.92], [2.32, 4.4, 6.52], [6.84, 2.2, 6.55], [3.26, 5.46, 5.69], [3.76, 7.69, 0.99], [8.4, 5.66, 7.4], [8.13, 1.17, 4.04], [6.27, 8.98, 1.15], [8.04, 2.45, 5.29], [2.11, 7.07, 3.45], [3.98, 8.75, 4.13], [5.47, 2.39, 3.69], [10.08, 9.75, 2.08], [6.69, 5.89, 7.05], [9.68, 1.15, 1.49], [4.12, 10.13, 7.47], [5.1, 9.74, 8.86], [1.14, 4.67, 7.71], [0.19, 6.8, 5.76], [6.31, 3.19, 5.09], [7.76, 7.21, 6.49], [7.29, 5.12, 8.58], [0.84, 0.15, 0.75], [4.79, 3.76, 4.27], [1.57, 5.52, 2.65], [1.99, 2.13, 2.68], [1.3, 3.11, 6.77], [9.38, 7.04, 7.22], [1.62, 9.64, 2.13], [9.98, 5.37, 6.77], [7.95, 0.71, 5.85], [0.72, 9.96, 3.61], [9.48, 7.94, 8.82], [6.07, 8.33, 8.56], [8.09, 1.45, 0.76], [0.96, 1.99, 1.02], [5.93, 6.36, 8.62], [5.03, 0.75, 4.07], [7.23, 2.67, 3.64], [2.33, 0.52, 3.28], [7.89, 8.76, 9.03], [8.62, 8.62, 7.37]], "C": [[6.92, 8.18, 3.86], [0.43, 2.88, 9.94], [9.11, 9.92, 6.51], [3.72, 10.19, 3.85], [2.89, 6.89, 6.28], [7.88, 2.05, 9.54], [4.2, 5.12, 4.51], [1.11, 6.98, 1.91]], "Si": [[6.75, 9.87, 4.49], [0.38, 4.83, 9.74], [9.49, 7.82, 1.8], [2.01, 9.86, 7.64], [4.12, 1.6, 0.65], [5.4, 0.84, 6.14], [4.26, 8.17, 6.14], [7.15, 0.29, 9.5], [2.85, 1.99, 7.76], [9.73, 3.75, 5.44], [10.18, 8.81, 5.09], [7.82, 4.47, 2.9], [10.16, 4.31, 3.18], [6.79, 3.11, 8.38], [6.4, 5.97, 1.71], [1.03, 8.81, 9.52], [4.1, 5.49, 8.92], [3.7, 3.16, 2.35], [6.11, 5.29, 5.19], [4.49, 3.1, 9.04]]}}, "density": {"method": "It's an input.", "g_per_cm3": 2.23}, "pressure": {"method": "The static pressure at that density, in r²SCAN+rVV10 by our DFT code.", "known_error": "It was within 1.5 GPa of VASP's in 19 films. It depends on the quench, and isn't a prediction of a deposited film's stress.", "gpa": -6.1}, "thermal_conductivity": {"method": "Calculated by the harmonic theory of Allen and Feldman, in r²SCAN+rVV10 without spin, by our plane-wave PAW DFT code. That relaxed the cell's atoms again at its volume, to 0.003 eV/Å, and found its force constants by perturbation theory, at 500 eV and the k-point (¼, ¼, ¼). They were interpolated to 4×4×4 wavevectors. The long-ranged forces of the Born charges are left out in this cell, where the filled and empty levels at that k-point, which may be a defect's, lie within 0.5 eV, and the levels there are smeared by 0.05 eV. A mode's diffusivity sums its couplings to the others by the heat flux, and we gave that sum's delta function a Gaussian's standard deviation of 1.8 meV, which is four spacings of the lower half of the modes. The modes have Bose–Einstein statistics, and the structure is frozen at every temperature. Anharmonicity, the long free paths of sound waves, any electrons' heat and a film's interfaces are left out.", "known_error": "It failed its check, and can read far too low. For 17 films of silicon nitride, silicon and carbon at room temperature, it gave a median 0.7 of the measured value, and 0.4 to 1.0 for eight in ten. It told them apart no better than one constant does. Hydrogenated silicon came out at a third of the measured value, and a bulk diamond-like carbon at under a tenth. Three carbon films read 0.8 to 1.5 at room temperature, and 0.4 to 0.9 at 100 K.", "cautions": ["Some of these results are doubtful; see the notes after them."], "at_300_k_w_per_m_k": 1.04, "along_x_y_and_z_at_300_k_w_per_m_k": [1.05, 1.07, 0.999], "by_temperature_w_per_m_k": {"100 K": 0.42, "150 K": 0.655, "200 K": 0.829, "250 K": 0.953, "300 K": 1.04, "400 K": 1.15, "500 K": 1.21, "600 K": 1.25}, "notes_on_the_results": {"cautions": ["In this cell, halving or doubling the Gaussian changes the value at 100 K by 23%."]}}, "run_times": ["r²SCAN+rVV10 relaxation, perturbation theory and Allen–Feldman sums in our DFT code (100 atoms): 251 s on 16 vCPUs (AMD EPYC)."]}